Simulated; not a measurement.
{"material": "amorphous Zn₅₈Sn₃₀Ga₁₂ oxide", "nominal_atomic_percent": {"Ga": 5.08, "O": 57.63, "Sn": 12.71, "Zn": 24.58}, "how_its_cells_were_made": "The learned potential PET-MAD-S 1.6 cooled 6 melts of about 100 atoms (starting temperature 3200 to 4100 K) at 71 to 230 K/ps, with its pressure corrected to DFT's, to 45% of their starting temperature, and then to 300 K in a few ps. VASP, in r²SCAN+rVV10 without spin, then relaxed each glass's atoms and volume at 0 K. Springs kept the hot anions from pairing. So fast a quench leaves more disorder than a real glass has, and the composition may really crystallise or unmix.", "cell": "Number 2 of 6. One cell's values scatter about the glass's.", "atoms_in_the_cell": {"Ga": 4, "O": 57, "Sn": 13, "Zn": 25}, "structure": {"method": "A learned potential's quench, last relaxed in r²SCAN+rVV10 by our DFT code.", "cubic_cell_side_angstrom": 10.7, "positions_angstrom": {"Ga": [[8.21, 3.74, 0.07], [2.09, 4.53, 8.98], [7.28, 0.8, 10.41], [3.65, 3.45, 3.64]], "O": [[7.15, 7.89, 1.74], [2.54, 3.36, 7.43], [3.32, 9.32, 5.99], [6.58, 5.5, 2.65], [9.72, 3.52, 4.14], [0.15, 0.88, 1.24], [10.11, 6.15, 2.44], [9.38, 4.91, 10.1], [10.25, 2.7, 7.22], [9.79, 8.56, 10.17], [2.94, 0.73, 8.34], [8.35, 2.17, 9.7], [6.74, 7.29, 9.71], [9.23, 9.96, 6.56], [7.4, 10.04, 9.25], [8.37, 2.88, 1.66], [7.1, 3.87, 4.85], [4.54, 9.83, 2.55], [7.56, 9.2, 4.42], [5.05, 7.35, 4.44], [6.57, 4.62, 10.67], [1.98, 3.71, 4.46], [1.61, 10.01, 3.8], [8.17, 4.56, 7.46], [1.87, 6.46, 3.21], [1.0, 2.85, 9.68], [4.42, 4.48, 4.99], [4.56, 1.33, 5.72], [0.08, 8.19, 5.07], [8.16, 10.54, 1.03], [2.69, 6.57, 6.31], [0.99, 8.61, 7.79], [0.06, 0.31, 8.88], [6.08, 9.04, 6.96], [9.8, 8.95, 2.48], [4.3, 7.05, 0.91], [7.99, 6.44, 4.79], [1.72, 8.91, 1.39], [5.73, 1.56, 0.36], [3.19, 1.47, 3.38], [0.61, 3.63, 1.9], [4.71, 9.81, 10.36], [3.42, 4.21, 1.97], [9.71, 0.79, 4.02], [5.74, 2.32, 8.43], [1.38, 0.78, 6.06], [9.21, 7.4, 7.46], [7.63, 1.53, 6.17], [10.69, 5.53, 5.51], [5.36, 2.82, 3.05], [3.51, 3.7, 9.89], [0.82, 5.54, 8.16], [6.71, 0.74, 3.31], [3.09, 1.37, 0.88], [1.74, 5.3, 0.07], [3.98, 8.08, 8.33], [5.84, 6.23, 6.79]], "Sn": [[0.86, 8.18, 3.16], [5.72, 8.89, 8.93], [0.73, 6.95, 6.7], [4.99, 1.05, 2.21], [3.02, 0.28, 4.99], [1.19, 1.74, 7.83], [6.12, 6.36, 0.85], [4.44, 7.68, 6.36], [0.53, 4.82, 3.67], [2.22, 3.25, 0.71], [6.06, 5.61, 4.81], [9.85, 9.25, 8.31], [8.39, 10.38, 3.02]], "Zn": [[10.66, 9.68, 0.73], [7.49, 6.32, 7.94], [4.19, 2.24, 7.36], [8.03, 8.69, 0.19], [2.66, 9.53, 7.91], [5.35, 3.35, 9.98], [6.21, 2.06, 4.9], [10.21, 1.59, 10.25], [1.85, 0.36, 2.13], [10.02, 2.25, 2.56], [9.44, 2.1, 5.53], [8.83, 4.75, 5.55], [7.17, 3.61, 2.89], [2.86, 6.03, 1.58], [7.28, 10.36, 6.26], [8.35, 6.76, 2.9], [5.9, 8.73, 3.41], [0.06, 10.25, 5.27], [9.94, 4.4, 8.26], [7.47, 2.74, 7.69], [2.74, 4.68, 5.97], [10.63, 5.49, 0.68], [3.66, 8.89, 1.02], [4.01, 0.87, 9.93], [8.75, 8.05, 5.6]]}}, "density": {"method": "The volume that VASP's r²SCAN+rVV10 gave after the learned potential's quench.", "known_error": "It was 4% from the measured density (root mean square) in 45 oxide glasses and dense films.", "g_per_cm3": 5.92}, "thermal_conductivity": {"method": "Calculated by the harmonic theory of Allen and Feldman, in r²SCAN+rVV10 without spin, by our plane-wave PAW DFT code. That relaxed the cell's atoms again at its volume, to 0.003 eV/Å, and found its force constants by perturbation theory, at 500 eV and Γ. They were interpolated to 4×4×4 wavevectors, with the long-ranged forces of the Born charges. A mode's diffusivity sums its couplings to the others by the heat flux, and we gave that sum's delta function a Gaussian's standard deviation of 0.98 meV, which is four spacings of the lower half of the modes. The modes have Bose–Einstein statistics, and the structure is frozen at every temperature. Anharmonicity, the long free paths of sound waves, any electrons' heat and a film's interfaces are left out.", "known_error": "It usually reads low, and it failed its check on films. For about 55 bulk oxide glasses at room temperature, it gave a median 0.8 of the measured value, and 0.65 to 1.1 for eight in ten. About a quarter of those were measured as diffusivities, which we multiplied by our own heat capacities. For 19 oxide and nitride films the median was 0.8 too, but that range was 0.5 to 1.6, and it predicted the changes between one laboratory's films no better than assuming none. In–Zn and In–Ga–Zn oxides read 0.45 to 0.75, and no oxide of Hf or Zr could be checked. Other temperatures are nearly unchecked, and the cold values can be much lower still, as Si₃N₄'s was at 100 K.", "at_300_k_w_per_m_k": 0.777, "along_x_y_and_z_at_300_k_w_per_m_k": [0.776, 0.796, 0.759], "by_temperature_w_per_m_k": {"100 K": 0.445, "150 K": 0.58, "200 K": 0.671, "250 K": 0.733, "300 K": 0.777, "400 K": 0.83, "500 K": 0.858, "600 K": 0.875}}, "dielectric_response": {"method": "Perturbation theory in r²SCAN+rVV10 by our DFT code, on a shifted 2×2×2 mesh, with the ions' part from the harmonic modes at Γ. One soft mode can dominate that part in a cell.", "known_error": "These weren't themselves checked against measurements. In 356 oxide cells both constants were a median 2% above those of a method in VASP, whose static constant erred by about 25% against measured oxides. That one was 1.6 to 1.8 times too high for five of nine films with much La or Zr, and only 0.4 to 0.6 of the four highest measured constants, those of Nb₂O₅, SrTa₂O₆, LaLuO₃ and a bismuth borate.", "electronic_dielectric_constant": 4.13, "static_dielectric_constant": 13.1, "mean_born_charges_e": {"Ga": 2.89, "O": -2.05, "Sn": 3.93, "Zn": 2.16}}, "notes_on_the_results": {"remarks": ["1 of the 6 melts showed Bragg peaks at first, and ended amorphous only when cooled again, faster."]}, "run_times": ["r²SCAN+rVV10 relaxation, perturbation theory with a field and Allen–Feldman sums in our DFT code (99 atoms): 562 s on 16 vCPUs (AMD EPYC)."]}